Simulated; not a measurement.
{"formula": "SrCaGe", "space_group": "Pnma", "property": "Seebeck coefficient against doping and temperature", "of": {"carriers": "electrons"}, "method": {"name": "Boltzmann equation at a constant relaxation time, on HSE06's bands with spin–orbit coupling, as our own script fitted them to its levels and r²SCAN's", "program": "The DFT code and BoltzTraP2 26.3.1", "known_error": "In our tests on 16 doped crystals with gaps under 1 eV in r²SCAN, it missed 66 measured coefficients by 20 μV/K in the median, and nine in ten by under 70."}, "notes": ["BoltzTraP2 interpolated the bands from 268 k-points that symmetry leaves distinct, and misses further points near the edges by about 5 meV.", "Each mass is that of one parabolic band with as many electrons and the same conductivity or Seebeck coefficient. Those are of the electrons alone, and count the undoped crystal's own among them.", "The values without an axis are for grains of all orientations side by side.", "While one sign of carrier conducts, the coefficient depends on how the relaxation time changes with energy, and not on its length. The second set of values has scattering in proportion to the density of states, which in doped crystals missed measurements by more, nearly always falling short, and sometimes had the wrong sign.", "Doping only moves the Fermi level in the static crystal's bands, which is crude at 10²¹ per cm³. Phonon drag and polarons are left out, and whether the crystal can be so doped or so heated isn't calculated."], "caution": "Some of these results are doubtful; see the notes after them.", "structure": {"cell": {"a": 8.123, "b": 4.95, "c": 9.11}, "sites": [["Sr", "4c", 0.0216, 0.25, 0.1789], ["Ca", "4c", 0.1474, 0.25, 0.5748], ["Ge", "4c", 0.2681, 0.25, 0.8953]], "relaxed_in": "r²SCAN", "starting_structure": "a measured one from the Crystallography Open Database"}, "values": {"net_doping_per_cm3": [1e+18, 1e+19, 1e+20, 1e+21], "seebeck_coefficient_microvolt_per_K": {"300 K": [-365, -176, -52, -39], "600 K": [-458, -265, -115, -73], "900 K": [-466, -342, -180, -100]}, "seebeck_coefficient_with_scattering_by_density_of_states_microvolt_per_K": {"300 K": [-320, -137, -18, 5], "600 K": [-401, -207, -40, 25], "900 K": [-432, -257, -77, 29]}, "seebeck_coefficient_by_axis_microvolt_per_K": {"a": {"300 K": [-378, -188, -56, -61], "600 K": [-473, -280, -134, -97], "900 K": [-325, -369, -213, -123]}, "b": {"300 K": [-362, -174, -49, -37], "600 K": [-452, -259, -105, -67], "900 K": [-484, -330, -166, -90]}, "c": {"300 K": [-366, -178, -59, -27], "600 K": [-468, -276, -137, -64], "900 K": [-530, -364, -204, -101]}}, "conductivity_over_relaxation_time_1e18_per_ohm_m_s": {"300 K": [0.1, 1.0, 8.5, 42], "600 K": [0.095, 0.93, 7.8, 40], "900 K": [0.095, 0.77, 6.6, 37]}, "conductivity_over_relaxation_time_by_axis_1e18_per_ohm_m_s": {"a": {"300 K": [0.035, 0.36, 3.5, 27], "600 K": [0.036, 0.36, 3.3, 26], "900 K": [0.046, 0.33, 3.0, 24]}, "b": {"300 K": [0.23, 2.2, 18, 69], "600 K": [0.2, 2.0, 16, 67], "900 K": [0.19, 1.6, 13, 62]}, "c": {"300 K": [0.049, 0.49, 4.3, 31], "600 K": [0.046, 0.46, 4.2, 28], "900 K": [0.048, 0.41, 3.8, 25]}}, "undoped_seebeck_coefficient_microvolt_per_K": {"600 K": -277, "900 K": -270}, "undoped_seebeck_coefficient_with_scattering_by_density_of_states_microvolt_per_K": {"600 K": -666, "900 K": -464}, "undoped_seebeck_coefficient_by_axis_microvolt_per_K": {"a": {"600 K": 452, "900 K": 179}, "b": {"600 K": -584, "900 K": -409}, "c": {"600 K": -679, "900 K": -518}}, "undoped_conductivity_over_relaxation_time_1e18_per_ohm_m_s": {"600 K": 0.0015, "900 K": 0.044}, "undoped_conductivity_over_relaxation_time_by_axis_1e18_per_ohm_m_s": {"a": {"600 K": 0.0014, "900 K": 0.035}, "b": {"600 K": 0.0026, "900 K": 0.079}, "c": {"600 K": 0.00057, "900 K": 0.019}}, "undoped_carriers_of_each_sign_per_cm3": {"600 K": 1.1e+16, "900 K": 4.2e+17}, "fermi_level_above_the_conduction_band_bottom_eV": {"300 K": [-0.05, 0.03, 0.19, 0.45], "600 K": [-0.15, -0.02, 0.17, 0.43], "900 K": [-0.27, -0.1, 0.12, 0.4]}, "conductivity_mass_in_electron_masses": {"300 K": [0.27, 0.27, 0.33, 0.67], "600 K": [0.3, 0.3, 0.36, 0.7], "900 K": [0.36, 0.37, 0.43, 0.76]}, "seebeck_mass_in_electron_masses": {"300 K": [0.37, 0.36, 0.38, 1.3], "600 K": [0.38, 0.38, 0.46, 1.2], "900 K": [0.47, 0.48, 0.58, 1.2]}, "highest_power_factor_over_relaxation_time_1e10_W_per_m_K2_s": {"300 K": 6.7, "600 K": 21, "900 K": 37}, "doping_at_that_power_factor_per_cm3": {"300 K": 8e+20, "600 K": 1e+21, "900 K": 1e+21}, "seebeck_coefficient_at_that_power_factor_microvolt_per_K": {"300 K": -42, "600 K": -73, "900 K": -101}, "with_a_coefficient_of_at_least_100_microvolt_per_K": {"highest_power_factor_over_relaxation_time_1e10_W_per_m_K2_s": {"300 K": 3.3, "600 K": 12}, "doping_at_that_power_factor_per_cm3": {"300 K": 2e+19, "600 K": 2e+20}, "seebeck_coefficient_at_that_power_factor_microvolt_per_K": {"300 K": -140, "600 K": -100}}, "gap_of_these_bands_eV": 0.86}, "ground_state": {"method": "r²SCAN", "program": "dft", "energy_above_hull_meV_per_atom": 0, "magnetic_order": "none"}, "notes_on_the_results": {"notes": ["The bands are r²SCAN's, corrected by a fit to HSE06's own levels at 50 k-points. Near the edges the fit misses a point that is left out of it by about 19 meV, on average.", "The bands have a gap of 0.86 eV, against a gap of 0.73 eV in r²SCAN with spin–orbit coupling. HSE06 was made self-consistent on a thin k-mesh, which can widen a narrow gap by about 0.05 eV.", "Within 0.3 eV of their bottom, the conduction bands have minima at Γ (one valley) and at the zone-boundary point k = (0, 0.5, 0.5) (one valley, shared by 2 bands, 0.29 eV higher). Here k is in the reciprocal axes of the conventional cell. Near the valence band's top the fit misses one of HSE06's own levels by 53 meV. Valleys with a barrier of under 15 meV between them count as one.", "The undoped crystal's own electrons and holes change the coefficient by 10 μV/K or more up to 10¹⁸ per cm³ at 900 K, and the second set's often at heavier doping and lower temperature too. Those values hang on the gap, and on giving electrons and holes the same relaxation time.", "The undoped values hang on the gap, and the coefficient above all on the assumption that electrons and holes have the same relaxation time. At 600 K they hold only for a perfect crystal, since a real one's defects can outnumber so few carriers. At 300 K the gap is too wide for the sums to give them.", "The highest power factor is sought among the dopings of 10¹⁷ to 10²¹ per cm³ that give the coefficient the carriers' own sign, and leave the Fermi level within 0.5 eV of the gap. At 300 and 600 K its coefficient is under 100 μV/K in size, so the carriers' own conduction of heat would leave a poor thermoelectric.", "The remaining notes are on the crystal's structure and ground state.", "At its size, the gap in r²SCAN is typically 20 to 40% too narrow, by our tests, and can be under half the real one."]}, "run_times": {"this_property": ["r²SCAN+SOC single point with band energies, 9 runs (12 atoms, 54 k-points): from 13 s (bands at 8 k-points) to 50 s (bands at 91 k-points) on 16 vCPUs (AMD EPYC), summing to 4.1 min.", "Gaussian-process model of a hybrid's correction to the bands, 4 runs: 2 s each on 4 vCPUs (AMD EPYC), summing to 8 s.", "HSE06+SOC single point with band energies, 3 runs (12 atoms, 12 k-points, light settings): from 1.9 min (bands at 12 k-points) to 2.6 min (bands at 18 k-points) on 16 vCPUs (AMD EPYC), summing to 6.5 min.", "BoltzTraP2, band interpolation and Boltzmann transport (12 atoms, 17 bands, 268 irreducible k-points): 11 s on 4 vCPUs (AMD EPYC).", "BoltzTraP2, band interpolation and search for valleys (12 atoms, 17 bands, 268 irreducible k-points): 6 s on 4 vCPUs (AMD EPYC).", "Together these used 2.8 vCPU-hours."]}}